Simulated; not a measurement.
{"formula": "MgCoPd6", "space_group": "P4/mmm", "property": "magnetocrystalline anisotropy and orbital moments", "method": {"name": "r²SCAN with spin–orbit coupling, in the projected form, by second variation, summed by tetrahedra", "program": "dft", "known_error": "On 20 ferromagnetic metals in our tests, given their measured structures and orders, it had the measured easy direction for 16 and the anisotropy constant within a factor of two for 10, but another order can reverse its sign. r²SCAN has no unique form for spins that can tilt. On 60 random magnets with small cells, in the DFT code but with smearing, older PAW data and coarser k-meshes, the spin–orbit part in its multicollinear form, which we trust less, differed from the projected form's by a median of 21%, and had the other sign for 6. In the projected form, second variation came within 10% of self-consistent runs for 56 of the 58 of those that had both."}, "notes": ["The anisotropy field is 2K/M, the magnetic hardness is √(K/μ₀M²), and the bound on the energy product is for a coercivity as large as that field.", "The anisotropy is for 0 K, and includes the dipolar energy. We haven't tested the orbital moments against measurements.", "An element's sites are numbered as they come in the structure.", "The remaining notes are on the crystal's structure and ground state.", "r²SCAN puts the magnetic metals Cr, Fe and Co too low in energy beside many of their compounds, so one that has been made can seem unstable, most of all where that element is among its competing phases.", "r²SCAN can give a metal moments that are too large, or that the real one lacks, and can choose the wrong order."], "values": {"anisotropy_constant_MJ_per_m3": 0.57, "anisotropy_energy_meV_per_magnetic_atom": 0.42, "easy_axis": "c", "direction_is_clear_of_the_k_point_error": true, "anisotropy_field_T": 4.4, "magnetic_hardness_parameter": 2.57, "bound_on_the_energy_product_kJ_per_m3": 22, "spin_magnetisation_T": 0.33, "orbital_moments_μB": {"spins along c": {"Co": 0.084, "Pd1": 0.016, "Pd2": 0.039, "Pd3": 0.02}, "spins along a": {"Co": 0.087, "Pd1": 0.022, "Pd2": 0.031, "Pd3": 0.018}}}, "structure": {"cell": {"a": 3.865, "c": 7.87}, "sites": [["Mg", "1a", 0, 0, 0], ["Co", "1b", 0, 0, 0.5], ["Pd", "1c", 0.5, 0.5, 0], ["Pd", "1d", 0.5, 0.5, 0.5], ["Pd", "4i", 0, 0.5, 0.2573]], "relaxed_in": "r²SCAN", "starting_structure": "a calculated one from the Alexandria database"}, "ground_state": {"method": "r²SCAN", "program": "dft", "energy_above_hull_meV_per_atom": 33, "magnetic_order": "ferromagnetic"}, "notes_on_the_results": {"notes": ["Spin–orbit coupling is added to the collinear state by second variation. In r²SCAN the spin moments within atomic spheres are Co 2.32, Pd1 0.15, Pd2 0.27, Pd3 0.21 μB.", "The easy axis is c. Spins at right angles to it, along a, cost 0.42 meV per magnetic atom more, so K = 0.57 MJ/m³, to within about 0.06 from the k-points and how they are summed.", "In meV per magnetic atom, the energy along a less that along c is made of +0.46 from spin–orbit coupling in second variation with smearing, −0.02 from removing the smearing and −0.02 from the dipolar fields between the atoms (without a sample's shape). Half the change in each element's spin–orbit energy is Mg +0.00, Co +0.00, Pd +0.45. That splits what two elements cause together equally between them, and would add up to the first part if second order were exact.", "Orbital moments are means over a site's atoms, projected on orthogonalised (Löwdin) atomic orbitals, in second variation, and positive where parallel to the atom's spin.", "The dipolar part is summed over the spin density of the run without spin–orbit coupling. It leaves out each atom's field on itself, taking an atom to be all the points that lie nearest to it.", "In its projected form, r²SCAN sees the spin density only along the direction that is being tested, so a tilt of the spins away from that direction has no exchange field.", "The finest k-mesh has 3,456 points. The directions' energies are summed on it by tetrahedra, which have no smearing but converge more slowly with the k-mesh. The density, the spin and orbital moments and the elements' shares have a Gaussian smearing of 0.1 eV. The PAW data and the cutoff, of 561 eV, are the defaults of the DFT code."]}, "run_times": {"this_property": ["r²SCAN single point (8 atoms, 432 k-points, spin-polarised): 30 s on 4 vCPUs (Intel Xeon).", "NumPy and SciPy, dipolar sum over the spin density: 4 s on 4 vCPUs (Intel Xeon).", "r²SCAN single point with force-theorem magnetic anisotropy, continued from the converged state (8 atoms, 432 k-points, 3,456-point k-mesh for the non-self-consistent bands, spin-polarised): 3.6 min on 4 vCPUs (Intel Xeon).", "Together these used 17 vCPU-minutes."]}}